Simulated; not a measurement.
{"formula": "Ba8PtAu2In", "space_group": "P2/m", "property": "Bader charges", "method": {"name": "r²SCAN, with Bader's analysis of the density", "program": "our DFT code", "known_error": "In our tests on over 100 crystals, our DFT code's and VASP's mean charges of an element differed by 0.01 e in the median, and by about 0.3 e at most, in perchlorates, where our DFT code's match a calculation with all the electrons."}, "notes": ["Sites are numbered by element in the order of the structure's list, and are given only where an element's atoms differ by 0.05 e or more.", "A Bader charge is not an oxidation state: in a salt it's usually smaller, and in an alloy it also counts how the atoms share the space.", "Our own script averages the atoms' charges, and gives any maximum of the density on a bond between two like atoms of a non-metal or metalloid to those atoms.", "The values leave out spin–orbit coupling."], "caution": "Some of these results are doubtful; see the notes after them.", "structure": {"cell": {"a": 7.681, "b": 9.891, "c": 7.909, "beta": 91.05}, "sites": [["Ba", "2m", 0.2676, 0, 0.6875], ["Ba", "2n", 0.2777, 0.5, 0.6602], ["Ba", "4o", 0.2208, 0.2248, 0.1778], ["Pt", "1a", 0, 0, 0], ["Au", "2l", 0.5, 0.2442, 0.5], ["In", "1b", 0, 0.5, 0]], "relaxed_in": "r²SCAN", "starting_structure": "a calculated one from the Alexandria database"}, "values": {"mean_charges_e": null}, "ground_state": {"method": "r²SCAN", "program": "our DFT code", "energy_above_hull_meV_per_atom": 60, "magnetic_order": "ferromagnetic", "kind_of_order_is_decided_in_this_method": false}, "notes_on_the_results": {"notes": ["A run for this analysis departs from the ground state's: a moment differs by 0.47 μB. So one of the two isn't converged, or they are in different states. For that reason its figures, which follow, don't count as the crystal's values.", "Bader charges, in e, as each element's mean: Ba +0.94, Pt −1.95, Au −1.75 and In −2.07.", "Where an element's atoms differ, their charges by site are: Ba1 +0.77, Ba2 +1.05 and Ba3 +0.97.", "The atoms' regions have mean volumes, in Å³, of: Ba 45.0, Pt 48.7, Au 56.7 and In 78.9.", "The remaining notes are on the crystal's structure and ground state.", "The magnetic order is undecided, since no order with opposed spins was tried. DFT often gives a metal weak moments that the real one lacks, so this one's may not be real."]}, "run_times": {"this_property": ["Our DFT code, r²SCAN single point with Bader charges, 2 runs (12 atoms, 150 k-points, spin-polarised): 3.6 to 4.9 min each on 16 vCPUs (AMD EPYC)."]}}